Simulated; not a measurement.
{"formula": "Mg5Ru", "space_group": "C2/m", "property": "electric field gradients and quadrupole couplings", "method": {"name": "r²SCAN", "program": "dft", "known_error": "In our tests on 74 crystals, 83 quadrupole couplings of various elements lay typically 10% from the measured ones, and within 25% four times in five, though small ones can be far off."}, "notes": ["The gradients are for atoms at rest. Vzz is the tensor's principal value of largest size. A coupling is the size of eQVzz/h, for the isotope's tabulated quadrupole moment Q (Stone, IAEA, INDC(NDS)-0833, 2021). A site's number counts its element's sites in the structure's order."], "caution": "Some of these results are doubtful; see the notes after them.", "values": {"sites": {"Mg1": {"Vzz_1e21_V_per_m2": -0.7, "asymmetry": 0.05, "Vzz_axis": "at 44° to its shortest bond (to Mg)", "isotope": "25Mg", "quadrupole_coupling_size_MHz": 3.35, "highest_NQR_line_MHz": 1.0}, "Mg2": {"Vzz_1e21_V_per_m2": 0.99, "asymmetry": 0.28, "Vzz_axis": "at 84° to its shortest bond (to Ru)", "isotope": "25Mg", "quadrupole_coupling_size_MHz": 4.76, "highest_NQR_line_MHz": 1.4}, "Mg3": {"Vzz_1e21_V_per_m2": 1.08, "asymmetry": 0.2, "Vzz_axis": "at 88° to its shortest bond (to Ru)", "isotope": "25Mg", "quadrupole_coupling_size_MHz": 5.19, "highest_NQR_line_MHz": 1.54}, "Ru": {"Vzz_1e21_V_per_m2": -4.47, "asymmetry": 0.92, "isotope": "101Ru", "quadrupole_coupling_size_MHz": 49.7, "highest_NQR_line_MHz": 13.3}}}, "structure": {"cell": {"a": 10.691, "b": 3.369, "c": 6.786, "beta": 108.83}, "sites": [["Mg", "2a", 0, 0, 0], ["Mg", "4i", 0.3425, 0, 0.2043], ["Mg", "4i", 0.3525, 0, 0.6428], ["Ru", "2c", 0, 0, 0.5]], "relaxed_in": "r²SCAN", "starting_structure": "a calculated one from the Alexandria database"}, "ground_state": {"method": "r²SCAN", "program": "dft", "energy_above_hull_meV_per_atom": 54, "magnetic_order": "none"}, "notes_on_the_results": {"notes": ["At Ru, a coarser mesh of k-points may change the gradient by up to a quarter, or by 0.04 × 10²¹ V/m² where it is small.", "Where the asymmetry is near 1, Vzz's sign and axis say little."]}, "run_times": {"this_property": ["r²SCAN single point with electric field gradients, 2 runs (6 atoms): 9 s (1,600 k-points) and 20 s (3,900 k-points) on 16 vCPUs (AMD EPYC)."]}}